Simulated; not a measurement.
{"formula": "K3Au3Sb2", "space_group": "R-3m", "property": "band gap", "method": {"name": "HSE06, without phonons or spin–orbit coupling, but for the values that name the coupling", "program": "dft", "known_error": "In our tests on 150 semiconductors to which it gave 1 to 4 eV, HSE06 missed the measured gap by 0.3 eV on average, and was up to about 1 eV too narrow in ionic ones."}, "notes": ["The change that spin–orbit coupling makes to the gap is from HSE06 made self-consistent with it.", "In our tests on 16 gaps under 4 eV, HSE06 with the coupling was 0.2 eV narrower than measured on average, and it can be 1 eV narrower in an ionic crystal.", "Coordinates of k are in the reciprocal axes of the conventional cell."], "structure": {"cell": {"a": 6.154, "c": 21.542}, "sites": [["K", "3a", 0, 0, 0], ["K", "6c", 0, 0, 0.4204], ["Au", "9d", 0.5, 0, 0.5], ["Sb", "6c", 0, 0, 0.2599]], "relaxed_in": "r²SCAN+rVV10", "starting_structure": "a measured one from the Crystallography Open Database"}, "values": {"band_gap_eV": 1.39, "gap_type": "indirect, but nearly direct", "valence_top_at": "zone-boundary point k = (0, 0.5, 1)", "conduction_bottom_at": "zone-boundary point k = (0, 0, 1.5)", "least_direct_gap_eV": 1.42, "least_direct_gap_at": "zone-boundary point k = (0, 0, 1.5)", "band_gap_with_spin_orbit_eV": 1.1, "gap_type_with_spin_orbit": "direct, or nearly so", "least_direct_gap_with_spin_orbit_eV": 1.1}, "ground_state": {"method": "r²SCAN+rVV10", "program": "dft", "energy_above_hull_meV_per_atom": 0, "band_gap_eV": 1.12, "band_gap_with_spin_orbit_eV": 0.81, "magnetic_order": "none"}, "run_times": {"this_property": ["HSE06 single point with band energies, 2 runs (8 atoms, bands at 2 k-points): 12 s (25 k-points) and 38 s (108 k-points) on 16 vCPUs (AMD EPYC).", "HSE06+SOC single point with band energies (8 atoms, 25 k-points, bands at 2 k-points): 97 s on 16 vCPUs (AMD EPYC).", "Together these used 39 vCPU-minutes."]}}